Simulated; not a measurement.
{"formula": "Ba2ZnUO6", "space_group": "Fm-3m", "property": "infrared spectrum", "method": {"name": "r²SCAN, from the harmonic vibrations at Γ and the Born charges", "program": "dft", "known_error": "In our tests of r²SCAN on 200 measured infrared and Raman lines of 41 crystals, half of the frequencies were within 1.6% and nine in ten within 7%, soft ones worst, but no intensity was compared with a measurement."}, "notes": ["By symmetry, the optical modes are A1g + Eg + 2T2g, seen in Raman spectra alone; 4T1u, seen in infrared spectra alone; and T1g + T2u, seen in neither.", "Only a few kinds of bond are examined in naming a mode's motion, so it may also stretch others.", "The lines are at their harmonic, transverse frequencies, and a negative one is imaginary. Stability away from Γ wasn't calculated. Intensities are areas, averaged over directions and for a mole of the formula as it's written. A relative one has the largest as 100, and is null where symmetry forbids the line. Only the main shares of the kinetic energy are given.", "In our test on UO₂F₂, two programs' U–O stretches differed by 5 to 7%.", "The values leave out spin–orbit coupling.", "The remaining notes are on the crystal's structure and ground state.", "Where empty 5f levels set the gap, that in r²SCAN can be far narrower than a hybrid functional's, and we haven't tested it against measurement.", "With spin–orbit coupling a gap in r²SCAN is usually too narrow, so it needn't be nearer the real one than the gap without."], "caution": "Some of these results are doubtful; see the notes after them.", "structure": {"cell": {"a": 8.398}, "sites": [["Ba", "8c", 0.25, 0.25, 0.25], ["Zn", "4a", 0, 0, 0], ["U", "4b", 0.5, 0.5, 0.5], ["O", "24e", 0.2523, 0, 0]], "relaxed_in": "r²SCAN", "starting_structure": "a calculated one from the Materials Project"}, "values": {"infrared_active_lines": 4, "strongest_line_cm-1": 552, "its_intensity_km_per_mol": 4071, "total_intensity_km_per_mol": 8011, "highest_polar_longitudinal_frequency_cm-1": 665, "lines": [{"frequency_cm-1": -23, "symmetry": "T1g", "relative_intensity": null, "raman_active": false, "kinetic_energy": "O 100%"}, {"frequency_cm-1": 100, "symmetry": "T2g", "relative_intensity": null, "raman_active": true, "kinetic_energy": "Ba 99%"}, {"frequency_cm-1": 104, "symmetry": "T1u", "relative_intensity": 19, "raman_active": false, "kinetic_energy": "Ba 59%, U 23%"}, {"frequency_cm-1": 175, "symmetry": "T1u", "relative_intensity": 25, "raman_active": false, "kinetic_energy": "Zn 86%", "motion": "stretches Zn–O"}, {"frequency_cm-1": 225, "symmetry": "T2u", "relative_intensity": null, "raman_active": false, "kinetic_energy": "O 100%"}, {"frequency_cm-1": 267, "symmetry": "T1u", "relative_intensity": 52, "raman_active": false, "kinetic_energy": "O 74%, U 26%"}, {"frequency_cm-1": 337, "symmetry": "T2g", "relative_intensity": null, "raman_active": true, "kinetic_energy": "O 99%"}, {"frequency_cm-1": 343, "symmetry": "Eg", "relative_intensity": null, "raman_active": true, "kinetic_energy": "O 100%", "motion": "stretches U–O and Zn–O"}, {"frequency_cm-1": 552, "symmetry": "T1u", "relative_intensity": 100, "raman_active": false, "kinetic_energy": "O 92%", "motion": "stretches U–O and Zn–O"}, {"frequency_cm-1": 743, "symmetry": "A1g", "relative_intensity": null, "raman_active": true, "kinetic_energy": "O 100%", "motion": "stretches U–O and Zn–O"}]}, "measured": ["The measured highest Raman-active phonon that isn't an LO mode is 762 cm⁻¹, by Raman scattering (Liegeois-Duyckaerts and Tarte, Spectrochimica Acta Part A, 1974).", "A measured frequency includes anharmonicity, which a harmonic one leaves out, and a mode that the measurement doesn't see can lie higher."], "ground_state": {"method": "r²SCAN", "program": "dft", "energy_above_hull_meV_per_atom": 5, "magnetic_order": "none"}, "notes_on_the_results": {"notes": ["The Born charges, as means over directions and each element's atoms, are 2.75 for Ba, 3.11 for Zn, 5.34 for U and −2.32 for O. A line's dipole needn't follow from the mean Born charges, since their principal values run from −3.66 to −1.65 for O. A flat surface's strongest phonon polariton, at which the permittivity is −1, lies at 642 cm⁻¹.", "The lowest vibration at Γ, at 23i cm⁻¹, is too near zero to tell whether the crystal would distort."]}, "run_times": {"this_property": ["r²SCAN DFPT Γ-point phonons, permittivity and Born charges with their ground state (10 atoms, 5×5×5 k-mesh, 6×6×6 k-mesh for the field's response in a reduced basis, 10×10×10 k-mesh for the sum of the electric susceptibility): 2.1 min on 16 vCPUs (AMD EPYC)."]}}